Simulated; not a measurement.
{"formula": "Ag2MgFeF7", "space_group": "Imma", "property": "surface energy and band edges", "of": {"face": "(0 1 1)", "terminations": ["half a plane of F, with F at 0.38 Å beneath it as cut", "half a plane of F, with F at 1.39 Å beneath it as cut"]}, "method": {"name": "r²SCAN+U (U = 2.5 eV on Fe) on a slab", "program": "dft"}, "notes": ["The cut leaves half of one plane on each side, and a face that ends in a whole plane can have very different values.", "The cut breaks 9.6 Ag–F (2.35 to 2.60 Å), 3.2 Mg–F (1.98 Å) and 1.1 Fe–F (1.93 Å) bonds per nm², besides 7.5 Ag–F (2.86 to 2.88 Å) contacts, for the two new faces together.", "The slab's two sides differ, so its energy and stress are their means, and any pair of numbers is in the order of the terminations.", "With a U, the d or f electrons at a face may have several states, and no other was sought.", "The slab is bare and stoichiometric. A learned potential (PET-OMat) chose its cut.", "The remaining notes are on the crystal's structure and ground state.", "In our tests on five chlorides and bromides, the gap in r²SCAN with a U was up to 1.5 eV too narrow. We have tested no fluoride, whose gap may be several eV too narrow.", "r²SCAN+U can choose the wrong magnetic order, or give one to a crystal that really has none."], "caution": "Some of these results are doubtful; see the notes after them.", "values": {"mean_surface_energy_J_per_m2": null, "ionisation_energy_eV": null, "electron_affinity_eV": null}, "structure": {"cell": {"a": 7.309, "b": 10.3, "c": 7.69}, "sites": [["Ag", "4a", 0, 0, 0], ["Ag", "4c", 0.25, 0.25, 0.25], ["Mg", "4d", 0.25, 0.25, 0.75], ["Fe", "4b", 0, 0, 0.5], ["F", "4e", 0, 0.25, 0.8387], ["F", "8h", 0, 0.0943, 0.2784], ["F", "16j", 0.1928, 0.1155, 0.5734]], "relaxed_in": "r²SCAN+U (U = 2.5 eV on Fe)", "starting_structure": "a guess, made by putting other elements into another crystal's structure, and relaxing or resizing it with learned potentials", "slab": {"atoms": 132, "thickness_A": 18.5, "surface_cell": {"a": 7.39, "b": 12.71, "gamma": 89.2}}}, "ground_state": {"method": "r²SCAN+U", "program": "dft", "energy_above_hull_meV_per_atom": 2, "magnetic_order": "antiferromagnetic"}, "notes_on_the_results": {"notes": ["As cut, the slab has an electric field inside, from a polar cut or from charge that passes between its sides, and it wasn't relaxed. Another termination of this face needn't have one. Such a field tilts a slab's levels, and makes its energy depend on its thickness. So its figures are unreliable, and none is given as a value."], "on_the_method": {"known_error": "None applies, since it gives no value."}}, "run_times": {"this_property": ["The learned potential PET-OMat, first guess at the structure, which DFT may not use (22 atoms): 8 s on 4 vCPUs (AMD EPYC).", "The learned potential PET-OMat, screening and relaxations of candidate slabs, 5 runs: from 3.0 min (at most 194 atoms, 2 faces) to 10 min (at most 96 atoms, 11 faces) on 16 vCPUs, summing to 25 min.", "r²SCAN+U single point, 29 runs (spin-polarised): from 10 s (22 atoms, 45 k-points) to 14 min (66 atoms, 64 k-points, cell with vacuum) on 16 vCPUs, summing to 1.9 h.", "r²SCAN+U single point, 2 runs (spin-polarised, cell with vacuum): 38 min (176 atoms, 32 k-points) and 42 min (132 atoms, 40 k-points) on 32 vCPUs (Intel Xeon).", "r²SCAN+U single point (22 atoms, 36 k-points, spin-polarised): 21 s on 4 vCPUs (AMD EPYC).", "r²SCAN+U relaxation in a fixed cell, 4 runs (spin-polarised, cell with vacuum): from 2.1 min (110 atoms, 3 k-points, 5 steps) to 5.9 min (132 atoms, 6 k-points, 7 steps) on 16 vCPUs (AMD EPYC), summing to 17 min.", "r²SCAN+U single point with band energies, 2 runs (spin-polarised, cell with vacuum): 7.9 min (132 atoms, 6 k-points, bands at 17 k-points) and 16 min (176 atoms, 9 k-points, bands at 15 k-points) on 16 vCPUs (AMD EPYC).", "r²SCAN+U single point with band energies (22 atoms, 3×3×3 k-mesh, bands at 1 k-point, spin-polarised): 13 s on 4 vCPUs (AMD EPYC).", "HSE06 single point with band energies (22 atoms, 3×3×3 k-mesh, bands at 5 k-points, spin-polarised): 51 s on 16 vCPUs (AMD EPYC).", "HSE06 single point, 2 runs (2 k-points, spin-polarised, cell with vacuum): 3.4 min (88 atoms) and 4.5 min (110 atoms) on 16 vCPUs (AMD EPYC).", "Together these used 93 vCPU-hours.", "These runs were for 8 cuts of its faces together."]}}